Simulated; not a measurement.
{"formula": "Y7Co6Sn23", "space_group": "P-3m1", "property": "relaxed structure and formation energy", "method": {"name": "r²SCAN", "program": "dft", "known_error": "On alloys and other crystals with few anions or none in our tests, it missed measured formation enthalpies by 0.05 eV per atom and volumes by 1.5% on average. Its competing phases and elements may have used any of our builds. Put on one zero, their energies agreed within 0.13 meV per atom in nine of ten, but about one magnetic run in fifty ended in another state."}, "notes": ["A learned potential took the relaxation's first steps, and DFT finished it. No distortion of lower symmetry was looked for, except any that an order of spins or orbitals brings, so the crystal may be unstable against one.", "The values with spin–orbit coupling rest on a further run, with no atom moved. All the others leave it out.", "The hull is built from a list of measured and predicted phases of these elements, in the same method. Most of those were relaxed by a learned potential and then loosely by DFT, which in a few left the potential's cell as it was.", "In our tests the cohesive energies of 22 transition metals missed by 0.4 eV per atom on average, and a compound carries its elements' errors in proportion.", "The states at the Fermi level are averaged over about 0.1 eV.", "A label such as Y1 counts that element's sites, in the structure's order.", "The formation energy is relative to hcp Y (ferromagnetic in r²SCAN, unlike the real metal; the moments lower that metal by about 40 meV per Y atom), ferromagnetic fcc Co (lower in r²SCAN than its usual form) and grey Sn.", "The relaxed crystal is itself among the listed phases, one from the Materials Project.", "r²SCAN puts the magnetic metals Cr, Fe and Co too low in energy beside many of their compounds, so one that has been made can seem unstable, most of all where that element is among its competing phases. In our tests, the formation energies of CoSb, Co₂P, Zr₂Co, HfCo₂, FeGe, FeSi and Cr₃Si lay about 0.1 to 0.2 eV per atom above measured ones, but those of Pt's alloys with Cr or Fe (CrPt₃, FePt, FePt₃ and Fe₃Pt) lay about as far below. r²SCAN puts grey tin, the reference for Sn, about 0.1 eV per atom too far below white tin, the metal (against the real difference in Mehl et al., arXiv:2010.07168). So a metal's formation energy can be about 0.1 eV too high for each Sn atom, as our fit to measured intermetallics also finds, with a wide scatter. That changes its energy above the hull only where elemental Sn is a competing phase."], "caution": "Some of these results are doubtful; see the notes after them.", "values": {"formation_energy_eV_per_atom": -0.358, "energy_above_hull_meV_per_atom": 15, "cohesive_energy_eV_per_atom": 4.03, "band_gap_eV": 0.0, "states_at_fermi_level_per_eV_per_atom": 0.26, "unenhanced_sommerfeld_coefficient_mJ_per_K2_per_mol_of_atoms": 0.61, "density_g_per_cm3": 7.69, "volume_Å3_per_atom": 22.23, "magnetic_order": "none", "formation_energy_with_spin_orbit_eV_per_atom": -0.357, "band_gap_with_spin_orbit_eV": 0.0, "states_at_fermi_level_with_spin_orbit_per_eV_per_atom": 0.26, "dimensions_of_bonding": 3, "is_polar": false, "nearest_neighbours_Å": {"Co–Sn": 2.56, "Sn–Sn": 2.89, "Y–Sn": 3.08}, "neighbours": {"Y1": "12 Sn (6 at 3.35 and 6 at 3.36 Å) and 6 Co at 3.40 Å", "Y2": "10 Sn at 3.08 to 3.41 Å and 2 Co at 3.19 Å", "Co": "6 Sn at 2.56 to 2.79 Å and 3 Y (2 at 3.19 and 1 at 3.40 Å)", "Sn1": "6 Sn at 2.95 Å", "Sn2": "7 Sn (1 at 2.89 and 6 at 3.35 Å) and 3 Y at 3.08 Å", "Sn3": "3 Co at 2.79 Å, 4 Sn (1 at 2.89 and 3 at 3.28 Å) and 3 Y at 3.41 Å", "Sn4": "2 Co at 2.56 Å (137° apart), 7 Sn (1 at 2.97 and 6 at 3.33 to 3.36 Å) and 3 Y (1 at 3.36 and 2 at 3.39 Å)", "Sn5": "2 Co at 2.61 Å (137° apart), 6 Sn at 2.95 to 3.38 Å and 3 Y (2 at 3.22 and 1 at 3.35 Å)", "Sn6": "1 Co at 2.65 Å, 4 Y (2 at 3.11 and 2 at 3.26 Å) and 4 Sn (1 at 3.21, 1 at 3.28 and 2 at 3.32 Å)"}, "shortest_distances_of_other_pairs_Å": {"Y–Y": 3.88}, "lowest_mixture_of_other_formulas": [{"formula": "Y2Sn5", "space_group": "Pmmn", "share_of_atoms": 0.681, "formation_energy_eV_per_atom": -0.549, "structure_is_by_analogy": true}, {"formula": "Co", "share_of_atoms": 0.167}, {"formula": "Sn", "share_of_atoms": 0.153}], "energy_above_that_mixture_meV_per_atom": 15}, "structure": {"cell": {"a": 9.683, "c": 9.856}, "sites": [["Y", "1a", 0, 0, 0], ["Y", "6i", 0.4775, 0.5225, 0.3069], ["Co", "6i", 0.167, 0.833, 0.8036], ["Sn", "1b", 0, 0, 0.5], ["Sn", "2d", "1/3", "2/3", 0.1126], ["Sn", "2d", "1/3", "2/3", 0.8198], ["Sn", "6g", 0.3468, 0, 0], ["Sn", "6i", 0.1165, 0.8835, 0.2757], ["Sn", "6i", 0.219, 0.781, 0.5502]], "relaxed_in": "r²SCAN", "before_relaxation": {"source": "a calculated one from the Materials Project", "space_group": "P-3m1", "cell": {"a": 9.685, "c": 9.861}, "sites": [["Y", "1a", 0, 0, 0], ["Y", "6i", 0.4776, 0.5224, 0.3065], ["Co", "6i", 0.167, 0.833, 0.8037], ["Sn", "1b", 0, 0, 0.5], ["Sn", "2d", "1/3", "2/3", 0.1128], ["Sn", "2d", "1/3", "2/3", 0.8194], ["Sn", "6g", 0.3469, 0, 0], ["Sn", "6i", 0.1164, 0.8836, 0.2756], ["Sn", "6i", 0.2192, 0.7808, 0.55]]}}, "notes_on_the_results": {"notes": ["Learned potentials relaxed some other structures of this formula and put them higher, and DFT didn't calculate them, so one may still be lower.", "No lower state came from starting with parallel or opposed spins."]}, "run_times": {"relaxation_and_ground_state": ["The learned potential PET-OMat, first guess at the structure, which DFT may not use (36 atoms): 9 s on 4 vCPUs (AMD EPYC).", "r²SCAN single point, 12 runs: from 14 s (36 atoms, 4×4×4 k-mesh, light settings) to 3.6 min (72 atoms, 32 k-points, spin-polarised, light settings) on 16 vCPUs (AMD EPYC), summing to 13 min.", "r²SCAN relaxation (36 atoms, 4×4×4 k-mesh, 6 steps): 41 s on 16 vCPUs (AMD EPYC).", "r²SCAN single point with band energies (36 atoms, 4×4×4 k-mesh, bands at 57 k-points): 50 s on 16 vCPUs (AMD EPYC).", "r²SCAN single point with density of states (36 atoms, 3×3×3 k-mesh, 6×6×6 k-mesh for the density of states): 24 s on 16 vCPUs (AMD EPYC).", "r²SCAN+SOC single point with density of states (36 atoms, 3×3×3 k-mesh, 6×6×6 k-mesh for the density of states): 97 s on 16 vCPUs (AMD EPYC).", "Together these used 4.4 vCPU-hours."]}}